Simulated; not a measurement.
{"formula": "AgI", "space_group": "P6_3mc", "property": "the elastic constants, and the bulk, shear and Young's moduli", "method": {"name": "small strains, starting from the crystal as relaxed in vdW-DF3-opt2", "program": "VASP 6.6.1", "run_in": "vdW-DF3-opt2", "as_run": ["VASP strained the relaxed crystal, in vdW-DF3-opt2."], "in_general": "The cell is strained slightly along each independent direction, its atoms are relaxed, and the elastic constants are read from the stresses, in the ground state's own method and magnetic order. The moduli are Hill's means for a dense polycrystal at 0 K. They say how a perfect crystal gives at first, and nothing of when it yields or breaks. Our DFT code, VASP or ABINIT gives the forces and stresses, and our own scripts fit the constants to them. Outside our DFT code they also relax the atoms, and they correct VASP's stress for its cutoff."}, "notes": ["VASP strained the relaxed crystal, in vdW-DF3-opt2."], "values": {"bulk_modulus_in_GPa": 31, "shear_modulus_in_GPa": 5, "Young's_modulus_in_GPa": 14}, "structure": {"cell": {"a": 4.611, "c": 7.554}, "sites": [["Ag", "2b", "1/3", "2/3", 0], ["I", "2b", "1/3", "2/3", 0.3734]], "relaxed_in": "vdW-DF3-opt2", "starting_structure": "a measured one from the Crystallography Open Database"}, "notes_on_the_results": {"notes": ["Elastic constants in GPa (atoms relaxed under strains of about 1%, x along a and y in the plane of a and b): C₁₁ = 37.0, C₁₂ = 28.1, C₁₃ = 25.9, C₃₃ = 42.4, C₄₄ = 4.0.", "A polycrystal, by Hill's mean: bulk modulus 30.7 GPa, shear modulus 4.8 GPa, Young's modulus 13.7 GPa, Poisson's ratio 0.43."]}, "run_times": {"this_calculation": ["The learned potential PET-OMat, finite-difference Hessian to precondition DFT's relaxation, 5 runs (4 atoms): 8 s each on 4 vCPUs (Intel Xeon), summing to 40 s.", "VASP, vdW-DF3-opt2 relaxation in a fixed cell for the elastic constants, 5 runs (4 atoms, 196 k-points): from 62 s (2 steps) to 1.9 min (3 steps) on 16 vCPUs, summing to 7.9 min.", "Together these used 2.1 vCPU-hours."]}}